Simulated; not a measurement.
{"formula": "CrSn3(PO4)6", "space_group": "R3", "property": "spin–orbit splittings at the band edges", "method": {"name": "r²SCAN with spin–orbit coupling", "program": "dft", "known_error": "In our tests on 11 semiconductors with no atom heavier than tellurium, r²SCAN's split-off energies were typically 5% under the measured ones (in Carrier and Wei, arXiv:cond-mat/0403409), while its gaps are usually too narrow, and its spin splittings have had only one test against measurement (Sakano et al., arXiv:1205.3005)."}, "notes": ["The bands, and so the gap, were made self-consistent with spin–orbit coupling, with no atom moved.", "Coordinates of k are in the reciprocal axes of the conventional cell."], "caution": "The crystal's structure or ground state is in some doubt; see the notes after the results.", "values": {"r²SCAN_gap_without_the_coupling_eV": 0.91, "r²SCAN_gap_with_the_coupling_eV": 0.9, "valence_top_at": "near k = (0, 0, 0.5)", "conduction_bottom_at": "near k = (0.08, 0, 1.33)", "valence_spin_splitting_meV": 7, "conduction_spin_splitting_meV": 7, "conduction_spin_splitting_coefficient_α_eV_Å": "under 0.05"}, "structure": {"cell": {"a": 8.418, "c": 22.153}, "sites": [["Cr", "3a", 0, 0, -0.0006], ["Sn", "3a", 0, 0, 0.2117], ["Sn", "3a", 0, 0, 0.5007], ["Sn", "3a", 0, 0, 0.7176], ["P", "9b", 0.003, 0.2835, 0.1067], ["P", "9b", 0.0132, 0.7215, 0.6074], ["O", "9b", 0.0602, 0.84, 0.2636], ["O", "9b", 0.0002, 0.179, 0.0477], ["O", "9b", -0.033, 0.1807, 0.7663], ["O", "9b", 0.0841, 0.8565, 0.5549], ["O", "9b", 0.1323, 0.6568, 0.333], ["O", "9b", 0.1865, 0.446, 0.8251], ["O", "9b", 0.2012, 0.4357, 0.1162], ["O", "9b", 0.1571, 0.6579, 0.618]], "relaxed_in": "r²SCAN", "starting_structure": "a calculated one from the Materials Project"}, "ground_state": {"method": "r²SCAN", "program": "dft", "energy_above_hull_meV_per_atom": 68, "magnetic_order": "none"}, "notes_on_the_results": {"notes": ["Without the coupling, the conduction edge at the zone-boundary point k = (0, 0, 1.5) has three levels within 84 meV. With it, the second pair of levels there lies 74 meV higher than the first, and the third 110 meV higher. The closest fit to one threefold level has a split-off energy of 47 meV, with the reverse of the coupling's sign in p orbitals. That doesn't count as a value, since unrelated levels can fit so small an energy by chance.", "Without the coupling, the valence edge isn't a threefold level that lies clear of the other bands, so it gets no split-off energy.", "Spins at the valence edge: the band's two branches lie 7.3 meV apart. The edge lies 0.142 Å⁻¹ from Γ, where time reversal makes them meet, and 14 meV higher than the band there. That is more than the splitting, so the edge has been moved by something else, and no linear coefficient describes it. Close to Γ the band's branches part by 2αk, with α of 0.25 eV Å along [0 0 1] and next to nothing across it, which doesn't count as the edge's.", "Spins at the conduction edge: the band's two branches lie 6.8 meV apart. The edge lies 0.086 Å⁻¹ from the zone-boundary point k = (0, 0, 1.5), where time reversal makes them meet, and under 1 meV lower than the band there. Near that point they have no splitting that is linear in k, or one with a coefficient under 0.05 eV Å. The fit gives about 0.048, which is too small to be resolved here.", "The remaining notes are on the crystal's structure and ground state.", "The crystal's relaxation moved far from the starting structure.", "At its size, the gap in r²SCAN is typically 20 to 40% too narrow, by our tests, and can be under half the real one."]}, "run_times": {"this_property": ["r²SCAN+SOC single point with band energies (34 atoms, 50 k-points, with a search for the band edges over many further k-points): 2.4 min on 16 vCPUs (Intel Xeon)."]}}